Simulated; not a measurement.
{"formula": "Pd5Au2Bi", "space_group": "I4/mmm", "property": "orbital make-up of the electronic states", "method": {"name": "r²SCAN, with Löwdin's projections of the states", "program": "our DFT code", "known_error": "In our tests on 61 crystals, our DFT code and VASP agreed within 0.05 eV on a centre and 1 point on a share nine times in ten, but another choice of orbitals often changes a share by 10 to 60% of itself, and typically moves a centre by 0.1 eV, or by 0.3 for an early metal's d and 0.7 for a metal's p."}, "notes": ["Our DFT code projects the states on free atoms' orbitals, made orthogonal by Löwdin's method, and our own script averages over energy, so counts and shares are approximate.", "A shell's centre is the mean energy of the middle 80% of its filled states, over all its element's atoms, and its marks are the means around their 10% and 90% points. Its count includes its share of the bonds, so a formally empty shell has one too.", "Energies are from the Fermi level, and states are counted down to −12 eV, or −17 for Bi 6s and Bi 6p. A shell may have gaps between its marks, so its centre is a mean and needn't be a level. Weight in a distant band can pull a mark far out, and the centre too.", "Densities of states are of both spins, and are converged to about 5%, except beside narrow peaks and in dips. Those at the Fermi level are averaged over about 0.1 eV, so beside a steep edge they take in its tail.", "The rest of the states lies in shells that aren't named, such as most elements' outer s, or in no orbital, as between the atoms. Most metals' empty p shells aren't projected on, so their neighbours' counts and shares take in part of that weight.", "These states are calculated without spin–orbit coupling, which would split Au 5d and Bi 6p."], "values": {"filled_shells": {"Pd 4d": {"electrons_per_atom": 9.4, "centre_eV": -2.59, "lower_mark_eV": -4.8, "upper_mark_eV": -1.0}, "Au 5d": {"electrons_per_atom": 9.7, "centre_eV": -4.11, "lower_mark_eV": -5.7, "upper_mark_eV": -1.6}, "Bi 6s": {"electrons_per_atom": 1.7, "centre_eV": -11.6, "lower_mark_eV": -12.6, "upper_mark_eV": -3.6}, "Bi 6p": {"electrons_per_atom": 3.0, "centre_eV": -4.62, "lower_mark_eV": -6.2, "upper_mark_eV": -1.4}}, "states_at_the_fermi_level_per_eV_per_atom": 0.51, "mean_states_per_eV_per_atom_in_ranges_from_the_fermi_level": {"−1.5 to 0 eV": 1.12, "−0.3 to 0 eV": 0.32, "0 to 0.3 eV": 0.49, "0 to 1.5 eV": 0.37}, "shares_at_the_fermi_level_percent": {"Pd 4d": 56, "Bi 6p": 16, "Au 5d": 7, "Bi 6s": 2, "the rest": 20}, "states_at_the_fermi_level_per_eV_per_atom_of_its_element": {"Pd 4d": 0.45, "Au 5d": 0.14, "Bi 6s": 0.067, "Bi 6p": 0.65}}, "structure": {"cell": {"a": 4.146, "c": 15.495}, "sites": [["Pd", "2a", 0, 0, 0], ["Pd", "8g", 0, 0.5, 0.1262], ["Au", "4e", 0, 0, 0.2488], ["Bi", "2b", 0, 0, 0.5]], "relaxed_in": "r²SCAN", "starting_structure": "a calculated one from the Alexandria database"}, "ground_state": {"method": "r²SCAN", "program": "our DFT code", "energy_above_hull_meV_per_atom": 0, "magnetic_order": "none"}, "notes_on_the_results": {"notes": ["Within 1.5 eV of the Fermi level the density of states, per eV and atom and averaged over about 0.1 eV, is highest (2.14) at −1.45 eV. Within 1.5 eV of the Fermi level it is lowest (0.16) at −0.30 eV."]}, "run_times": {"this_property": ["Our DFT code, r²SCAN single point with density of states (8 atoms, 9×9×9 k-mesh, 16×16×16 k-mesh for the density of states): 22 s on 16 vCPUs (AMD EPYC)."]}}